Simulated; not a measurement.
{"formula": "Ga4Al5", "space_group": "Cmmm", "property": "optical response and colour of a metal", "method": {"name": "r²SCAN", "program": "dft", "known_error": "In our tests on 21 metals, its reflectance near 633 nm missed the measured one by 4 percentage points in the median, but by 19 to 28 in copper, TiN and AuAl₂, and in an earlier test by 38 in VN."}, "notes": ["The spectrum is that of independent particles, without local fields or spin–orbit coupling. The free electrons' damping isn't calculated, but taken as 0.1 eV. The transitions between bands are smeared by 0.1 eV, and their lifetimes, which would smooth peaks and dips, are left out.", "A reflectance is a flat surface's at normal incidence, and the colour is that of its mirror reflection in daylight. They and ε are means over polarisations. The film is free-standing and has that mean ε, and the sunlight is AM1.5G. The sphere is far smaller than the wavelength, and a value for a range is a mean over photon energy.", "The lowest plasmon is taken as the first energy at which ε₁ rises through zero with an ε₂ under 2, or under 5 if that zero is sharp. The strongest peak of energy loss can lie far higher. Over 8 eV ε₁ often grazes zero, so the plasmon can be many eV wide, and another zero could have counted. Its energy hasn't been tested against measurement."], "values": {"unscreened_plasma_energy_of_free_electrons_eV": 10.05, "least_unscreened_plasma_energy_over_polarisations_eV": 8.89, "polarisation_of_plasmon_and_onset": "along a", "lowest_plasmon_eV": 14.66, "interband_onset_eV": null, "reflectance_percent": {"450 nm": 89, "550 nm": 88, "633 nm": 88, "650 nm": 88}, "permittivity_at_633_nm": {"ε1": -53, "ε2": 29}, "interband_ε2": {"0.5 eV": 167, "0.75 eV": 102, "1 eV": 59, "1.25 eV": 60, "1.5 eV": 53, "2 eV": 26, "3 eV": 8.5, "5 eV": 1.6}, "plasmonic_quality_−ε1/ε2_at_633_nm": 1.9, "colour_CIELAB": {"L*": 95, "a*": 0, "b*": 0, "C*": 0}, "sunlight_absorbed_by_an_opaque_piece_percent": 11, "daylight_through_a_10_nm_film_percent": 8, "width_of_hyperbolic_range_eV": 0.0, "absorption_of_a_small_sphere_in_water_um2_per_um3": {"400 to 700 nm": 3.1, "700 to 1350 nm": 1.0}, "mean_interband_ε2_from_800_to_2500_nm": 79}, "structure": {"cell": {"a": 8.683, "b": 12.533, "c": 2.8}, "sites": [["Ga", "8p", 0.1684, 0.3435, 0], ["Al", "2c", 0.5, 0, 0.5], ["Al", "4h", 0.1643, 0, 0.5], ["Al", "4i", 0, 0.1588, 0]], "relaxed_in": "r²SCAN", "starting_structure": "a calculated one from the Alexandria database"}, "ground_state": {"method": "r²SCAN", "program": "dft", "energy_above_hull_meV_per_atom": 74, "magnetic_order": "none"}, "notes_on_the_results": {"notes": ["The free electrons' plasma energy is 10.05 eV (10.8 along a, 10.4 along b and 8.9 along c). The plasmon is given for light polarised along a, where the crystal conducts best. With the transitions between bands, the lowest plasmon lies at 14.66 eV, where that polarisation's ε₁ rises through zero and ε₂, with the free electrons' part, is 0.05.", "For light polarised along a, the ε₂ of the transitions between bands is already over 1 at 0.3 eV, the lowest energy that is looked at, so no onset is given. A clear window, in which it stays under 1 just above the plasmon, is looked for only where the plasmon lies under 5 eV.", "At 633 nm, depending on the polarisation, it reflects 91% along a, 90% along b and 84% along c, a contrast of 7 points.", "The absorption of a small sphere of it in water has no strong, clear peak between 0.5 and 5 eV, but rises to 25 μm² per μm³ by 5 eV. The sphere's plasmon needs ε₁ near −3.5 and a small ε₂.", "The remaining notes are on the crystal's structure and ground state.", "The crystal's relaxation began in space group C2/m with 9 atoms in the primitive cell, and ended within 0.03 Å of the higher symmetry of space group Cmmm."]}, "run_times": {"this_property": ["r²SCAN single point with independent-particle optics (9 atoms, 384 k-points, 96-point k-mesh for the optics, 83 bands, k·p interpolation between the k-points): 4.4 min on 4 vCPUs (AMD EPYC)."]}}